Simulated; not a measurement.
{"property": "hyperfine couplings of a paramagnetic defect, as ESR and ENDOR would see them", "host": "zinc-blende GaAs", "formula": "GaAs", "defect": "Te on a site of As next to a vacancy of Ga", "symbol": "Te_As–v_Ga", "charge": -1, "spin_S": "1/2", "method": "Every coupling is calculated by DFT, and not measured, in the plane-wave PAW program VASP 6.6.1 (a patched build), with the tensors as in Szász, Hornos, Marsman and Gali (Phys. Rev. B 88, 075202). Each is under its method's name: the screened hybrid HSE06; DD-PBE0, an unscreened hybrid with a share of 1/ε∞ = 0.086 of exact exchange (with ε∞ from r²SCAN in our DFT code); the meta-GGA r²SCAN; or the GGA PBEsol. With less exact exchange a trapped carrier tends to spread further. The cell has 216 sites, on r²SCAN's lattice from our DFT code, with one mean-value k-point, a cutoff of 280 eV and the PAW files As_GW, Ga_GW and Te_GW. The starting structure and the spin came from an earlier search over sites, shapes and spins, in r²SCAN and HSE06 in our DFT code. HSE06 relaxed it at that spin, aiming at forces under 0.05 eV/Å. Each method was then made self-consistent at that one structure and spin, from HSE06's orbitals. To show the one k-point's error, which is probably smaller in the hybrids, PBEsol was also run on a 2×2×2 Monkhorst–Pack mesh. It leaves out the frozen core's polarisation at As, Ga and Te. No quadrupole coupling is given for Ga, as the field gradient there depends too much on the PAW file or on spin–orbit coupling. The calculation is scalar-relativistic, with no spin–orbit coupling, and so has no g shift and no orbital term. It has no vibrations either. Nuclear spins, moments and abundances are from EasySpin's table, after Stone (IAEA INDC(NDS)-0658 and 0650).", "lab_check": "For nuclei other than transition-metal guests' own, the method passed its check against 73 measured couplings of 45 centres: HSE06's median error in a coupling's size was 7%, with 65 within 30%. DD-PBE0's was 7%, r²SCAN's 10% and PBEsol's 19%. HSE06's median error in 16 measured quadrupole couplings' sizes was 8%, and 58 of 71 centres had the point group of their source's model. Signs weren't checked, and many of the measured values were read from abstracts or from others' tables. Another 8 measured centres have no finished calculation.", "known_error": "In tests in HSE06 on a few centres, the largest coupling of the atom with the most spin changed by up to 7% in a cell twice as large (5 centres, in SiC, AlN, Si₃N₄ and HfO₂), by up to 3% with a higher cutoff and finer grids (9 centres), and by under 1% when relaxed further (10). In the first two of those tests, weaker couplings changed by up to 11% and 6%. All of those were at the Γ point. For five more centres in smaller cells of InGaZnO₄, In₂O₃ and ZnO, three of them at a mean-value point, the higher cutoff and finer grids changed none by over 4%. In narrower gaps the spin reaches further, and the errors are larger: for Se⁺ in Si, in PBEsol, 512 sites on a mesh changed the nearest Si's coupling by about 20%, and a weaker one by over a factor of two. Each PAW file was tested on a few small radicals or free ions, against all-electron X2C in PySCF in the same functional, with the coupling's operator by our own code. Each isotope below has VASP's error in a for the worst test with s-like spin, and for the worst with pure p or d spin, whose a comes from polarisation alone, where there was such a test. Those errors are percentages of the all-electron HSE06 value, and a positive one lies on the side away from zero. With p or d spin, much of r²SCAN's and PBEsol's difference from HSE06 in a is this error in the core's treatment, so b and the atoms' spins compare the functionals more fairly. The field gradients weren't tested in that way. Quadrupole couplings of B, Zn, Ga, Ge and In may be somewhat off. Searching 61 defects again, with three times the random moves, found a lower state at 7 of their 183 stable charges (4%).", "definitions": "Couplings are for H = S·A·I, with the state's whole spin S, and include the sign of the isotope's magnetic moment. The isotropic part a is the contact term. The axial part b is half of the dipolar principal value of largest size, so an axial tensor has a + 2b along its axis and a − b across it. At g = 2, 28.0 MHz splits a line by 1 mT. Vzz is the electric field gradient's principal value of largest size, and η is |Vxx − Vyy|/|Vzz|. In the methods other than HSE06, b and Vzz are from the principal values whose axes lie nearest to HSE06's. An atom's spin is the net spin, in electrons, of all the space that is nearer to it than to any other atom, so a vacancy's is shared among its neighbours. The parts by angular momentum are those within its PAW sphere, which misses much of a diffuse orbital and can take in some of a neighbour's. Places are in Å from the defect's middle. They and the axes are in the Cartesian frame of the primitive cell below. A small v is a vacancy.", "notes": ["In PBEsol on the mesh a level is partly filled, or a filled one lies above an empty one, so there the state isn't a gapped ground state at this spin.", "In PBEsol the largest coupling of the atom with the most spin differs between the one k-point and the mesh by 22% of the larger, so the other methods' values may be rough too."], "structure_in_HSE06": {"in_words": "One Te lies on a 4-fold site of As, with 3 Ga at 2.63 to 2.65 Å. A 4-fold site of Ga is empty, 2.18 Å from the Te.", "atoms_as_element_x_y_z_spin": ["Te -0.62 0.64 -0.62 0.01", "As -0.62 -1.88 1.93 0.05", "As 1.93 -1.88 -0.62 0.05", "As 2.00 0.71 2.00 0.48", "Ga 0.67 2.24 -2.27 0.00", "Ga -2.27 2.24 0.67 0.00", "Ga -2.25 -0.69 -2.25 0.01"]}, "spin_on_all_atoms_by_element": {"HSE06": {"As": 0.86, "Ga": 0.13, "Te": 0.01}, "DD-PBE0": {"As": 0.84, "Ga": 0.15, "Te": 0.01}, "r²SCAN": {"As": 0.86, "Ga": 0.13, "Te": 0.01}, "PBEsol": {"As": 0.82, "Ga": 0.17, "Te": 0.01}, "PBEsol on the mesh": {"As": 0.82, "Ga": 0.17, "Te": 0.01}}, "isotopes": {"¹²⁵Te": {"I": "1/2", "γ/2π_MHz/T": -13.545, "natural_abundance_percent": 7.07, "tests_on_radicals": {"with s-like spin": {"all_electron_a_in_HSE06_MHz": -3150, "VASP's_error_percent": {"HSE06": -4, "r²SCAN": -17, "PBEsol": 0}}, "with pure p spin": {"all_electron_a_in_HSE06_MHz": 307, "VASP's_error_percent": {"HSE06": 92, "r²SCAN": 212, "PBEsol": 50}}, "VASP's_error_in_b_in_HSE06_percent": 3}}, "⁷⁵As": {"I": "3/2", "γ/2π_MHz/T": 7.315, "Q_barn": 0.314, "natural_abundance_percent": 100.0, "tests_on_radicals": {"with s-like spin": {"all_electron_a_in_HSE06_MHz": 1127, "VASP's_error_percent": {"HSE06": 2, "r²SCAN": -3, "PBEsol": 3}}, "with pure p spin": {"all_electron_a_in_HSE06_MHz": -25.0, "VASP's_error_percent": {"HSE06": 43, "r²SCAN": 218, "PBEsol": -30}}, "VASP's_error_in_b_in_HSE06_percent": 1}}, "⁶⁹Ga": {"I": "3/2", "γ/2π_MHz/T": 10.248, "Q_barn": 0.171, "natural_abundance_percent": 60.108, "tests_on_radicals": {"with s-like spin": {"all_electron_a_in_HSE06_MHz": 1783, "VASP's_error_percent": {"HSE06": 1, "r²SCAN": -4, "PBEsol": 1}}, "with pure p spin": {"all_electron_a_in_HSE06_MHz": -310, "VASP's_error_percent": {"HSE06": 6, "r²SCAN": 39, "PBEsol": 2}}, "VASP's_error_in_b_in_HSE06_percent": 3}}}, "about_the_shells": "No symmetry was imposed on the runs. The approximate point group has those of the crystal's operations that keep the nearby atoms within 0.07 Å (0.2 Å in a flexible network, if its bonds match), and the main spins and their couplings within 15%, in HSE06 or on a mesh if one was run. Spins and tensors are averaged over it, since the supercell and its k-point often have less symmetry than the defect. Where they split like nuclei by more than that, the group found is too low. A shell is the nuclei of one element that lie about as far from the defect's middle and whose principal values match within about 5% of the largest, by symmetry or by chance. Its values are their mean, and its place, neighbours and axis are those of one of them. Only the defect's own atoms, those with the most spin and the most strongly coupled are given, and none that lies nearly as close to the defect's image in the next cell. The values are for one frozen structure, whose spin can be gathered on fewer atoms than ESR finds. A real centre that hops or tunnels between like distortions shows their average, and one on another of the host's sites may differ.", "approximate_point_group": "Cs", "shells": [{"nucleus": "¹²⁵Te", "count": 1, "role": "the defect's own", "caution": "Some of these results are doubtful; see the notes after them.", "place_Å": "-0.62 0.64 -0.62", "from_the_nearest_atom_with_the_most_spin_Å": 3.71, "neighbours": "3 Ga at 2.63 to 2.65 Å", "spin_on_each_atom": {"HSE06": 0.01, "DD-PBE0": 0.009, "r²SCAN": 0.008, "PBEsol": 0.01, "PBEsol on the mesh": 0.013}, "spin_in_its_sphere_in_HSE06": {"p": 0.006, "d": 0.002}, "isotropic_a_MHz": {"HSE06": -1.86, "DD-PBE0": 11.5, "r²SCAN": -15.2, "PBEsol": 11.8, "PBEsol on the mesh": -0.5}, "axial_b_MHz": {"HSE06": -9.22, "DD-PBE0": -9.89, "r²SCAN": -8.31, "PBEsol": -10.7, "PBEsol on the mesh": -8.52}, "principal_values_in_HSE06_MHz": [-20.3, 7.84, 6.88], "axis_of_b_in_HSE06": "0.67 0.31 0.67", "notes_on_the_results": {"caution": ["Between the one k-point and the mesh, PBEsol differs by over a third in this shell's largest hyperfine coupling, so every method is rough there."]}}, {"nucleus": "⁷⁵As", "count": 1, "role": "the one with the most spin in HSE06", "caution": "Some of these results are doubtful; see the notes after them.", "place_Å": "2.00 0.71 2.00", "neighbours": "3 Ga at 2.45 Å", "spin_on_each_atom": {"HSE06": 0.481, "DD-PBE0": 0.376, "r²SCAN": 0.406, "PBEsol": 0.297, "PBEsol on the mesh": 0.244}, "spin_in_its_sphere_in_HSE06": {"s": 0.02, "p": 0.241, "d": -0.001}, "isotropic_a_MHz": {"HSE06": 361, "DD-PBE0": 275, "r²SCAN": 315, "PBEsol": 245, "PBEsol on the mesh": 189}, "axial_b_MHz": {"HSE06": 161, "DD-PBE0": 126, "r²SCAN": 138, "PBEsol": 98.9}, "principal_values_in_HSE06_MHz": [683, 201, 199], "axis_of_b_in_HSE06": "0.56 0.62 0.56", "quadrupole_coupling_eQVzz/h_MHz": {"HSE06": 91.2, "DD-PBE0": 54.0, "r²SCAN": 58.4, "PBEsol": 29.7, "PBEsol on the mesh": 9.56}, "η_in_HSE06": 0.02, "notes_on_the_results": {"caution": ["Between the one k-point and the mesh, PBEsol differs by over a third in this shell's quadrupole coupling, so every method is rough there."]}}, {"nucleus": "⁷⁵As", "count": 2, "place_Å": "1.93 -1.88 -0.62", "from_the_nearest_atom_with_the_most_spin_Å": 3.68, "neighbours": "3 Ga at 2.42 to 2.45 Å", "spin_on_each_atom": {"HSE06": 0.047, "DD-PBE0": 0.051, "r²SCAN": 0.05, "PBEsol": 0.049, "PBEsol on the mesh": 0.066}, "spin_in_its_sphere_in_HSE06": {"s": 0.004, "p": 0.024, "d": 0.001}, "isotropic_a_MHz": {"HSE06": 98.2, "DD-PBE0": 86.8, "r²SCAN": 101, "PBEsol": 77.7, "PBEsol on the mesh": 106}, "axial_b_MHz": {"HSE06": 15.4, "DD-PBE0": 16.8, "r²SCAN": 16.6, "PBEsol": 16.1, "PBEsol on the mesh": 18.0}, "principal_values_in_HSE06_MHz": [129, 83.6, 82.1], "axis_of_b_in_HSE06": "-0.20 0.74 0.64", "quadrupole_coupling_eQVzz/h_MHz": {"HSE06": -56.0, "DD-PBE0": -52.6, "r²SCAN": -55.1, "PBEsol": -49.4, "PBEsol on the mesh": -35.5}, "η_in_HSE06": 0.2}, {"nucleus": "⁷⁵As", "count": 2, "place_Å": "2.03 3.59 4.86", "from_the_nearest_atom_with_the_most_spin_Å": 4.06, "neighbours": "4 Ga at 2.45 to 2.48 Å", "spin_on_each_atom": {"HSE06": 0.047, "DD-PBE0": 0.045, "r²SCAN": 0.046, "PBEsol": 0.042, "PBEsol on the mesh": 0.032}, "spin_in_its_sphere_in_HSE06": {"s": 0.001, "p": 0.028}, "isotropic_a_MHz": {"HSE06": 20.7, "DD-PBE0": 14.9, "r²SCAN": 24.9, "PBEsol": 16.7, "PBEsol on the mesh": 13.3}, "axial_b_MHz": {"HSE06": 19.0, "DD-PBE0": 18.2, "r²SCAN": 18.8, "PBEsol": 16.6, "PBEsol on the mesh": 12.0}, "principal_values_in_HSE06_MHz": [58.7, 2.24, 1.25], "axis_of_b_in_HSE06": "0.38 0.68 0.63", "quadrupole_coupling_eQVzz/h_MHz": {"HSE06": 13.6, "DD-PBE0": 10.9, "r²SCAN": 11.3, "PBEsol": 8.24, "PBEsol on the mesh": 6.72}, "η_in_HSE06": 0.56}, {"nucleus": "⁶⁹Ga", "count": 1, "place_Å": "3.43 -0.66 3.43", "from_the_nearest_atom_with_the_most_spin_Å": 2.45, "neighbours": "4 As at 2.45 to 2.47 Å", "spin_on_each_atom": {"HSE06": 0.011, "DD-PBE0": 0.01, "r²SCAN": 0.008, "PBEsol": 0.011, "PBEsol on the mesh": 0.01}, "spin_in_its_sphere_in_HSE06": {"s": -0.003, "d": 0.008}, "isotropic_a_MHz": {"HSE06": -47.9, "DD-PBE0": -32.7, "r²SCAN": -35.1, "PBEsol": -18.6, "PBEsol on the mesh": -14.9}, "axial_b_MHz": {"HSE06": 3.0, "DD-PBE0": 2.41, "r²SCAN": 2.26, "PBEsol": 2.0, "PBEsol on the mesh": 1.99}, "principal_values_in_HSE06_MHz": [-52.6, -49.2, -41.9], "axis_of_b_in_HSE06": "0.63 -0.46 0.63"}, {"nucleus": "⁷⁵As", "count": 1, "caution": "Some of these results are doubtful; see the notes after them.", "place_Å": "4.86 0.77 4.86", "from_the_nearest_atom_with_the_most_spin_Å": 4.05, "neighbours": "4 Ga at 2.45 to 2.47 Å", "spin_on_each_atom": {"HSE06": 0.038, "DD-PBE0": 0.036, "r²SCAN": 0.037, "PBEsol": 0.034, "PBEsol on the mesh": 0.029}, "spin_in_its_sphere_in_HSE06": {"s": 0.001, "p": 0.022}, "isotropic_a_MHz": {"HSE06": 18.3, "DD-PBE0": 13.0, "r²SCAN": 20.7, "PBEsol": 14.3, "PBEsol on the mesh": 11.3}, "axial_b_MHz": {"HSE06": 15.3, "DD-PBE0": 14.4, "r²SCAN": 15.0, "PBEsol": 13.1, "PBEsol on the mesh": 10.8}, "principal_values_in_HSE06_MHz": [48.9, 3.26, 2.69], "axis_of_b_in_HSE06": "0.62 0.47 0.62", "quadrupole_coupling_eQVzz/h_MHz": {"HSE06": 9.62, "DD-PBE0": 7.97, "r²SCAN": 7.87, "PBEsol": 7.64, "PBEsol on the mesh": 2.82}, "η_in_HSE06": 0.53, "notes_on_the_results": {"caution": ["Between the one k-point and the mesh, PBEsol differs by over a third in this shell's quadrupole coupling, so every method is rough there."]}}, {"nucleus": "⁶⁹Ga", "count": 2, "place_Å": "3.44 2.14 0.61", "from_the_nearest_atom_with_the_most_spin_Å": 2.45, "neighbours": "4 As at 2.45 to 2.48 Å", "spin_on_each_atom": {"HSE06": 0.019, "DD-PBE0": 0.019, "r²SCAN": 0.016, "PBEsol": 0.018, "PBEsol on the mesh": 0.015}, "spin_in_its_sphere_in_HSE06": {"s": -0.002, "p": 0.008, "d": 0.008}, "isotropic_a_MHz": {"HSE06": -39.6, "DD-PBE0": -23.4, "r²SCAN": -26.6, "PBEsol": -7.04, "PBEsol on the mesh": -6.74}, "axial_b_MHz": {"HSE06": 6.1, "DD-PBE0": 5.38, "r²SCAN": 5.33, "PBEsol": 4.64, "PBEsol on the mesh": 3.75}, "principal_values_in_HSE06_MHz": [-47.5, -43.9, -27.4], "axis_of_b_in_HSE06": "0.57 0.63 -0.53"}, {"nucleus": "⁶⁹Ga", "count": 2, "place_Å": "-2.11 -3.39 0.72", "from_the_nearest_atom_with_the_most_spin_Å": 5.95, "neighbours": "4 As at 2.44 to 2.49 Å", "spin_on_each_atom": {"HSE06": 0.017, "DD-PBE0": 0.018, "r²SCAN": 0.018, "PBEsol": 0.017, "PBEsol on the mesh": 0.014}, "spin_in_its_sphere_in_HSE06": {"s": 0.002, "p": 0.013, "d": 0.002}, "isotropic_a_MHz": {"HSE06": 30.5, "DD-PBE0": 26.5, "r²SCAN": 29.4, "PBEsol": 27.5, "PBEsol on the mesh": 18.4}, "axial_b_MHz": {"HSE06": 5.9, "DD-PBE0": 6.03, "r²SCAN": 6.24, "PBEsol": 5.63, "PBEsol on the mesh": 4.08}, "principal_values_in_HSE06_MHz": [42.3, 24.9, 24.3], "axis_of_b_in_HSE06": "0.55 0.62 0.56"}], "agreement_between_methods": {"about": "Each is against HSE06. The overlap is 1 − Σ|s − s′|/Σ(|s| + |s′|) over all atoms, and is 1 where their spins are the same. The counts and the mean are over the shells above that have a principal value of 5 MHz or more in HSE06, and the mean is of the changes' sizes, in the principal value whose axis lies nearest to that of HSE06's largest.", "DD-PBE0": {"overlap_of_the_atoms'_spins": 0.89, "shells_with_the_same_sign_of_a": "7 of 8", "same_strongest_shell": true, "mean_change_in_the_largest_principal_value_percent": 24}, "r²SCAN": {"overlap_of_the_atoms'_spins": 0.91, "shells_with_the_same_sign_of_a": "8 of 8", "same_strongest_shell": true, "mean_change_in_the_largest_principal_value_percent": 18}, "PBEsol": {"overlap_of_the_atoms'_spins": 0.8, "shells_with_the_same_sign_of_a": "7 of 8", "same_strongest_shell": true, "mean_change_in_the_largest_principal_value_percent": 35}}, "host_crystal": {"space_group": "F-43m", "primitive_cell_Å": ["2.8340 -2.8341 0.0000", "-2.8340 0.0000 -2.8340", "2.8340 2.8341 0.0000"], "supercell_matrix": [[3, 6, 3], [3, 0, 3], [3, 0, -3]], "nearest_image_Å": 17}, "run_times": ["a rough start in PBEsol or PBEsol+U, an HSE06 relaxation, and the couplings in HSE06 and then in the three other methods, and in PBEsol on a mesh, in VASP (215 atoms): 4,659 s on 32 vCPUs (Intel Xeon)."]}